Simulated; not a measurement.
{"formula": "NdDyCr2O8", "space_group": "F222", "property": "relaxed structure and formation energy", "method": {"name": "r²SCAN+U (U = 1 eV on Cr)", "program": "our DFT code", "known_error": "On oxides and halides with a U in our tests, it missed measured formation enthalpies by 0.03 eV per atom and volumes by 1% on average. Its competing phases and elements may have used any of our builds. Put on one zero, their energies agreed within 0.13 meV per atom in nine of ten, but about one magnetic run in fifty ended in another state."}, "notes": ["A learned potential took the relaxation's first steps, and DFT finished it. No distortion of lower symmetry was looked for, except any that an order of spins or orbitals brings, so the crystal may be unstable against one.", "The hull is built from a list of measured and predicted phases of these elements, in the same method. Most of those were relaxed by a learned potential and then loosely by DFT, which in a few left the potential's cell as it was.", "The energies of the metals with a U, and of O₂, F₂ and Cl₂, each have a shift that is fitted to measured formation enthalpies.", "A label such as Cr1 counts that element's sites, in the structure's order.", "Our list of phases has no other structure of this formula, so none was compared.", "Nd and Dy are calculated as trivalent, with their 4f electrons held in the core, so those moments and levels are left out. Their PAW files are pslibrary's, regenerated with an added f projector that was set by agreement with VASP.", "Holding 4f in the core leaves false steps in formation energy from one lanthanide to the next. In our tests against measurement, and relative to La₂O₃, the sesquioxides in plain r²SCAN are bound too weakly by 0.4 eV for each Pr, 0.25 for Nd and 0.1 for Sm, and too strongly by up to 0.1 for Tb to Er and 0.2 for Tm. Gd's and Lu's, with 4f in the valence, are 0.15 and 0.2 too weak on that scale. The steps are smaller in alloys. The energy above the hull mostly cancels these steps. A frozen 4f shell overstates the lanthanides' contraction. In our r²SCAN tests against measured cells, insulators' volumes were typically 2% too large with Pr or Nd and 1 to 2% too small with Dy to Tm, against 0.5% too large with Y, La or Lu.", "r²SCAN+U can choose the wrong magnetic order, or give one to a crystal that really has none.", "With a U, an order of the d orbitals can distort a crystal far more than it really does."], "caution": "Some of these results are doubtful; see the notes after them.", "structure": {"cell": {"a": 6.312, "b": 10.17, "c": 10.271}, "sites": [["Nd", "4a", 0, 0, 0], ["Dy", "4d", 0.25, 0.25, 0.75], ["Cr", "4b", 0, 0, 0.5], ["Cr", "4c", 0.25, 0.25, 0.25], ["O", "16k", 0.0744, 0.1583, 0.1649], ["O", "16k", 0.1673, 0.0905, 0.5938]], "relaxed_in": "r²SCAN+U (U = 1 eV on Cr)", "before_relaxation": {"source": "a calculated one from the Alexandria database", "space_group": "I-4m2", "cell": {"a": 7.327, "c": 6.364}, "sites": [["Nd", "2a", 0, 0, 0], ["Dy", "2c", 0, 0.5, 0.25], ["Cr", "2b", 0, 0, 0.5], ["Cr", "2d", 0, 0.5, 0.75], ["O", "8i", 0.1854, 0, 0.6681], ["O", "8i", 0.3211, 0, 0.0747]]}}, "values": {"formation_energy_eV_per_atom": -2.773, "energy_above_hull_meV_per_atom": 8, "band_gap_eV": 0.39, "gap_is_direct": false, "least_direct_gap_eV": 0.58, "density_g_per_cm3": 5.43, "volume_Å3_per_atom": 13.73, "magnetic_order_without_4f_moments": "ferromagnetic", "kind_of_order_is_decided_in_this_method": true, "net_moment_without_4f_moments_μB_per_formula_unit": 2.0, "dimensions_of_bonding": 3, "is_polar": false, "nearest_neighbours_Å": {"Cr–O": 1.69, "Dy–O": 2.34, "Nd–O": 2.38}, "neighbours": {"Nd": "8 O (4 at 2.38 and 4 at 2.49 Å)", "Dy": "8 O (4 at 2.34 and 4 at 2.41 Å) [distorted DyO₈ triangular dodecahedron]", "Cr1": "4 O at 1.70 Å [CrO₄ tetrahedron, angles 103 to 114°]", "Cr2": "4 O at 1.69 Å [CrO₄ tetrahedron, angles 98 to 118°]", "O1": "1 Cr at 1.69 Å, 1 Nd at 2.38 Å and 1 Dy at 2.41 Å", "O2": "1 Cr at 1.70 Å, 1 Dy at 2.34 Å and 1 Nd at 2.49 Å"}, "shortest_distances_of_other_pairs_Å": {"Nd–Cr": 3.16, "Dy–Cr": 3.16, "Nd–Dy": 3.94, "Cr–Cr": 3.94}, "lowest_mixture_of_other_formulas": [{"formula": "Nd2Cr3O12", "space_group": "Fddd", "share_of_atoms": 0.354, "formation_energy_eV_per_atom": -2.381, "structure_is_by_analogy": true}, {"formula": "DyCrO4", "space_group": "I4_1/amd", "share_of_atoms": 0.25, "formation_energy_eV_per_atom": -2.816, "structure_is_from": "the Materials Project"}, {"formula": "DyCrO3", "space_group": "Pnma", "share_of_atoms": 0.208, "formation_energy_eV_per_atom": -3.259, "structure_is_from": "the Materials Project"}, {"formula": "Nd2CrO6", "space_group": "C2/c", "share_of_atoms": 0.188, "formation_energy_eV_per_atom": -2.96, "structure_is_by_analogy": true}], "energy_above_that_mixture_meV_per_atom": 8}, "notes_on_the_results": {"notes": ["The crystal's structure is within 0.1 Å of space group I-4m2.", "The crystal's relaxation began in space group I-4m2 with 12 atoms in the primitive cell, and didn't keep that symmetry.", "Through its 8 O, Nd shares edges with 4 Dy and 2 Cr, and corners with 4 Cr. Through its 8 O, Dy shares edges with 4 Nd and 2 Cr, and corners with 4 Cr. Through its 4 O, Cr1 shares edges with 2 Nd, and corners with 4 Dy. Through its 4 O, Cr2 shares edges with 2 Dy, and corners with 4 Nd.", "The formation energy is relative to double hcp Nd, hcp Dy (taken without spin, though weak 5d moments would lower that metal by about 20 meV per atom in r²SCAN with 4f frozen), Cr's fitted energy and O₂'s fitted energy.", "Occupations of the d shells' natural orbitals, out of 1 for each spin, with U = 1 eV on Cr: Cr1, majority 0.96, 0.45, 0.42, 0.41, 0.38 and minority 0.37, 0.36 × 2, 0.32, 0.26; Cr2, majority 0.95, 0.44, 0.43, 0.40, 0.39 and minority 0.39, 0.37, 0.35, 0.32, 0.25.", "The electrons with a U may settle in several states, and this is the lowest that a search found in this cell. The orbitals with a U have less symmetry than the starting structure, and the atoms were free to follow.", "The band gap is indirect, from a point near k = (0.42, 0.97, 0) to a point near k = (0, 0.5, 0). Both edges of the gap belong to the majority spin. The least direct gap within one spin lies at a point near k = (0, 0.78, 0). Here k is in the reciprocal axes of the conventional cell.", "In our tests on oxides of tetravalent or pentavalent Cr, so narrow a gap in r²SCAN with a U was typically a quarter of HSE06's. So it may be several times too narrow, though the only one that we could set against measurement was too wide."]}, "run_times": {"relaxation_and_ground_state": ["The learned potential PET-OMat, first guess at the structure, which DFT may not use (12 atoms): 8 s on 4 vCPUs (AMD EPYC).", "Our DFT code, r²SCAN+U single point, 16 runs (12 atoms): from 5 s (72 k-points, light settings) to 26 s (256 k-points, spin-polarised) on 4 vCPUs (AMD EPYC), summing to 2.9 min.", "Our DFT code, r²SCAN+U single point, 8 runs (24 atoms, spin-polarised, light settings): from 20 s (48 k-points) to 65 s (64 k-points) on 16 vCPUs (Intel Xeon), summing to 4.3 min.", "Our DFT code, r²SCAN+U search for the lowest filling of the orbitals, 3 runs (12 atoms, 3×3×3 k-mesh, spin-polarised, light settings): 10 s to 1.8 min each on 4 vCPUs (AMD EPYC), summing to 2.8 min.", "Our DFT code, r²SCAN+U relaxation, 6 runs (spin-polarised): from 22 s (12 atoms, 5×5×5 k-mesh, 4 steps) to 9.0 min (24 atoms, 128 k-points, 5 steps) on 16 vCPUs (Intel Xeon), summing to 12 min.", "Our DFT code, r²SCAN+U single point with band energies, 3 runs (12 atoms, 256 k-points, spin-polarised): from 14 s (bands at 151 k-points) to 16 s (bands at 34 k-points) on 16 vCPUs, summing to 45 s.", "Together these used 5.0 vCPU-hours."]}}